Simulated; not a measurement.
{"material": "amorphous SiO₂/largely crystalline HfO₂ with an oxide layer of 50% Ge and 50% Lu, at 10.9×10¹⁴ cations/cm²", "family": "thinner and thicker dipole layers between amorphous silica and largely crystalline hafnia", "design": {"dopant": "Ge", "codopant": "Lu", "share": 50, "cations": 12}, "added_cations_1e14_per_cm2": {"Ge": 5.44, "Lu": 5.44}, "method": "Learned potentials made this structure. NEP89 quenched the two films, and PET-MAD relaxed them, and then, with every mass set to 25 u, melted the middle of the stack at 5000 K, held it at 3200 K for 4.5 ps, cooled it to 1400 K in 9 ps and then to 100 K, and relaxed it. r²SCAN in our DFT code at 500 eV (PAW, Γ point, dipole correction) then relaxed it for up to 12 steps, towards 0.12 eV/Å. Atoms tagged 0 stayed where the potentials put them, and those tagged 2 moved as one body. The undoped stacks' and crystalline oxides' values were calculated beforehand in our DFT code, with the same PAW files. A threshold shift is the vacuum step of a blank, which is the same stack with a layer of HfO₂, less this stack's. The blank's layer has as many cations as this one. What HSE06 adds to the blank is taken from a blank with eight. No cell was tested for whether bonds still join the silica to the hafnia.", "check_against_measurements": {"summary": "At these doses this method failed its check, on La, Al and Y. With 4 cations their shifts from the blank were 0.165 V off (root mean square), where predicting no shift gives 0.166, and with 12 they were 0.37 V off, against 0.29. From the stack with no layer, which wasn't the check's zero, they were 0.05 and 0.20 V off. At both doses the three came out in the measured order, and differences between them were 0.04 and 0.31 V off, against 0.26 and 0.47 for predicting none. The measured values were interpolated or scaled from other doses. The other elements, and the gap, thickness and energy, are unchecked.", "properties": {}}, "limits": "There is no silicon channel, gate metal or fixed charge, and the layer was put at the interface by hand. The potentials have no explicit long-range electrostatics. PET-MAD's energies favour large dipoles more than r²SCAN's do, so it probably exaggerates differences between layers. The slab's free faces can set its gap. The melt's height is fixed by an assumed volume for each oxide, which the added thickness mostly repeats.", "zero_of_the_shifts": "The blank only adds HfO₂ to HfO₂, which should shift nothing, yet its vacuum step lies 0.41 ± 0.05 V from that of the stack with no layer, for an unknown cause. So the zero of these shifts is unsure by about that much, and those from the blank were mostly more negative than the measured ones. This layer's mean shift is negative from the blank and positive from the stack with no layer, so the calculation doesn't show which way it moves a threshold.", "cells": 127, "threshold_shift_V": {"mean": -0.181, "standard_error": 0.082}, "added_thickness_angstrom": {"mean": 3.821, "standard_error": 0.022}, "slab_gap_r2SCAN_plus_HSE06_opening_eV": {"mean": 4.576, "standard_error": 0.068}, "energy_per_cation_from_crystalline_oxide_eV": {"mean": 0.183, "standard_error": 0.02}, "single_cells_shifts_V": [-0.92, 0.13, 0.23, -0.07, -0.5, 0.51, -1.34, -0.27, 0.57, -0.05, 1.39, -1.24, 1.12, 0.22, -0.19, -0.42, 0.5, 1.2, -1.62, -0.03, -0.12, -0.73, 1.05, -0.01, -2.85, -0.28, -0.47, 0.74, -1.13, -0.95, -0.11, -0.47, -0.33, 1.13, 0.16, 0.56, -1.53, 0.15, 0.41, -1.6, -1.13, -1.16, -2.05, 0.12, -0.34, -0.16, -0.08, -1.95, -0.38, -0.24, -0.89, -0.23, -1.33, 0.16, 1.45, 0.05, 0.03, 0.36, -0.18, -0.24, -0.06, 1.93, -0.04, -1.35, -1.84, -0.21, -1.66, -0.29, 0.9, -0.16, -0.85, -1.04, 1.31, 0.1, 0.73, -0.31, 0.88, -1.39, -0.68, -0.4, 0.07, 1.93, -1.01, -0.43, 0.28, 0.74, 1.44, -0.82, 0.4, -0.28, 0.11, -0.62, -0.7, -2.56, 0.27, -0.84, -0.83, 0.26, -1.72, 0.89, 0.51, 0.3, -0.17, -1.36, 0.84, -1.67, 0.61, 0.37, -2.0, 1.69, 0.91, 0.34, 0.47, -0.37, 0.84, 0.54, 1.47, 0.64, -1.43, -0.46, 0.72, -0.35, -0.34, -0.72, -0.69, -0.57, 0.17], "report": "Means over 127 cells, each ± its standard error. Learned potentials melted, quenched and relaxed them, and r²SCAN relaxed their middles further.\nLeft out: 1 because the gap was under 0.2 eV.\nThreshold shift from the blank: −0.18 ± 0.08 V. Single cells scatter by 0.93 V, with quartiles of −0.72, −0.16 and +0.40 V.\nThat is a dipole of −0.04 ± 0.02 D for each added cation, counted positive where the hafnia's side is positive.\nFrom the stack with no layer, the shift would be +0.22 ± 0.08 V. At this dose that zero came nearer the measurements, on the three elements that were compared. The two zeros give opposite signs here.\nFormal ionic charges on the same atoms, with no electronic screening, would give −0.56 ± 0.42 V from the blank.\nIn 4 of the cells, HSE06 at fixed atoms moves the shift by −0.05 ± 0.03 V. That isn't included.\nNo measured shift was compared for Ge.\nNo measured shift was compared for Lu.\nGe: effective coordination number 4.1, with Ge–O bonds of 1.77 Å. Of its oxygens, 25% also bind Si and 47% Hf. Its depths have a standard deviation of 2.2 Å.\nLu: effective coordination number 5.2, with Lu–O bonds of 2.21 Å. Of its oxygens, 37% also bind Si and 48% Hf. Its depths have a standard deviation of 2.3 Å.\nAgainst the stack with no layer, Si–O–Si bridges change by −2.9 ± 0.2 a cell, and oxygens on just one Si by +6.0 ± 0.4. Against the blank, whose HfO₂ itself opens about two bridges, they change by −0.6 ± 0.2 and +1.2 ± 0.4.\nCells with an O–O bond: 3.\nThickness added to the stack with no layer: +3.82 ± 0.02 Å. The melt was held 3.81 Å taller, by an assumed 35.1 Å³ for each added cation with its oxygen, so this thickness mostly repeats an input.\nGap of the whole slab: 4.58 ± 0.07 eV, against 5.10 in the blank. It is r²SCAN's mean of 3.49 eV, plus the 1.09 eV that HSE06 adds in 4 of the cells.\nIn r²SCAN the highest filled state lies 91% on O, with 20% in the two unmelted outer layers. In r²SCAN the lowest empty state lies 54% on O, 23% on Hf, 16% on Ge, with 26% in the two unmelted outer layers. A state's shares are as our DFT code divides it among the atoms, and another division would give other shares.\nEnergy to take in a cation from GeO₂ (space group 136, relaxed in r²SCAN in VASP) and Lu₂O₃ (space group 206, relaxed in r²SCAN in VASP): +0.18 ± 0.02 eV. It includes what the fast quench leaves in the glass.\nThe blank's layer has as many cations as this one. What HSE06 adds to the blank is taken from a blank with eight. No cell was tested for whether bonds still join the silica to the hafnia.\nr²SCAN's root mean square force on the melted atoms was 0.22 eV/Å before it relaxed them. The largest force left in a cell has a median of 0.10 eV/Å, and is at most 3.27.", "run_times": ["melt and quench of 2 cells with the learned potential PET-MAD, 64 runs (177 atoms): 4,263 to 6,006 s each on 4 vCPUs (AMD EPYC).", "r²SCAN relaxation in our DFT code, 127 runs (177 atoms): 154 to 1,325 s each on 16 vCPUs (AMD EPYC, Intel Xeon).", "HSE06 single point in our DFT code, 4 runs (177 atoms): 616 to 988 s each on 16 vCPUs (AMD EPYC, Intel Xeon).", "r²SCAN relaxation in our DFT code (177 atoms): 655 s on 16 vCPUs (Intel Xeon)."]}